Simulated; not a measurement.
{"formula": "SrZn2GeSi", "space_group": "I4mm", "property": "optical response and colour of a metal", "method": {"name": "r²SCAN", "program": "dft", "known_error": "In our tests on 21 metals, its reflectance near 633 nm missed the measured one by 4 percentage points in the median, but by 19 to 28 in copper, TiN and AuAl₂, and in an earlier test by 38 in VN."}, "notes": ["The spectrum is that of independent particles, without local fields or spin–orbit coupling. The free electrons' damping isn't calculated, but taken as 0.1 eV. The transitions between bands are smeared by 0.1 eV, and their lifetimes, which would smooth peaks and dips, are left out.", "A reflectance is a flat surface's at normal incidence, and the colour is that of its mirror reflection in daylight. They and ε are means over polarisations. The film is free-standing and has that mean ε, and the sunlight is AM1.5G. The sphere is far smaller than the wavelength, and a value for a range is a mean over photon energy.", "The lowest plasmon is taken as the first energy at which ε₁ rises through zero with an ε₂ under 2, or under 5 if that zero is sharp. The strongest peak of energy loss can lie far higher. Over 8 eV ε₁ often grazes zero, so the plasmon can be many eV wide, and another zero could have counted. Its energy hasn't been tested against measurement."], "structure": {"cell": {"a": 4.361, "c": 10.309}, "sites": [["Sr", "2a", 0, 0, 0], ["Zn", "4b", 0, 0.5, 0.2484], ["Ge", "2a", 0, 0, 0.3845], ["Si", "2a", 0, 0, 0.6229]], "relaxed_in": "r²SCAN", "starting_structure": "a calculated one from the Open Quantum Materials Database"}, "values": {"unscreened_plasma_energy_of_free_electrons_eV": 3.86, "least_unscreened_plasma_energy_over_polarisations_eV": 3.07, "polarisation_of_plasmon_and_onset": "across c", "lowest_plasmon_eV": 13.92, "interband_onset_eV": null, "reflectance_percent": {"450 nm": 56, "550 nm": 50, "633 nm": 51, "650 nm": 51}, "permittivity_at_633_nm": {"ε1": 10, "ε2": 24}, "interband_ε2": {"0.5 eV": 9.2, "0.75 eV": 7.4, "1 eV": 8.4, "1.25 eV": 11, "1.5 eV": 17, "2 eV": 24, "3 eV": 22, "5 eV": 7.8}, "colour_CIELAB": {"L*": 76, "a*": 3, "b*": -5, "C*": 6}, "sunlight_absorbed_by_an_opaque_piece_percent": 49, "daylight_through_a_10_nm_film_percent": 20, "width_of_hyperbolic_range_eV": 0.0, "absorption_of_a_small_sphere_in_water_um2_per_um3": {"400 to 700 nm": 9.6, "700 to 1350 nm": 4.6}, "mean_interband_ε2_from_800_to_2500_nm": 10}, "ground_state": {"method": "r²SCAN", "program": "dft", "energy_above_hull_meV_per_atom": 11, "magnetic_order": "none"}, "notes_on_the_results": {"notes": ["The free electrons' plasma energy is 3.86 eV (4.2 across c and 3.1 along c). The plasmon is given for light polarised across c, where the crystal conducts best. That polarisation's ε₁ first rises through zero at 0.96 eV, but with an ε₂ of 9.9 that is too damped to count as a plasmon. The lowest zero that is sharp, or has little loss, is the plasmon at 13.92 eV.", "Up to 8 eV, the mean ε₂ of the transitions between bands has local peaks of 24 at 1.9 eV and 27 at 2.8 eV. For light polarised across c, the ε₂ of the transitions between bands is already over 1 at 0.3 eV, the lowest energy that is looked at, so no onset is given. A clear window, in which it stays under 1 just above the plasmon, is looked for only where the plasmon lies under 5 eV.", "At 633 nm, by axis, ε is 8.3 + 18i across c and 14 + 37i along c. Depending on the polarisation, it reflects 47% across c and 59% along c, a contrast of 12 points.", "Between 0.5 and 5 eV, a small sphere of it in water absorbs with its most prominent peak at 0.90 eV, where its cross-section for each volume is 7.2 μm² per μm³ and ε is −3.1 + 9.8i for the polarisation that absorbs most. By 5 eV that cross-section has risen further, to 61. The sphere's plasmon needs ε₁ near −3.5 and a small ε₂.", "From 0.57 eV to 0.96 eV, ε₁ is negative for one polarisation and positive for another, and that is the widest of several such stretches. But to count as hyperbolic it has to be larger in size than ε₂ in both, and no such range is 0.05 eV wide. Within that stretch it comes nearest at 0.80 eV, where ε is −10 + 10i across c and 9.7 + 9.9i along c."]}, "run_times": {"this_property": ["r²SCAN single point with independent-particle optics (5 atoms, 600 k-points, 62 bands, k·p interpolation between the k-points): 40 s on 4 vCPUs (AMD EPYC)."]}}